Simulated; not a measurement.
{"formula": "La2Fe3Ni", "space_group": "R-3m", "property": "magnetic moments under pressure", "method": {"name": "r²SCAN, from cells of slightly less and more volume with the shape and atoms relaxed, at 0 K", "program": "dft", "known_error": "In our tests of r²SCAN on three strongly magnetic metals, the net moment's fall with pressure was within 12% of the measured one in two of them, but three times too small in YFe₂, and in 29 crystals whose d ln m/d ln V was 1 or more, another meta-GGA found no magnetic order in half, and typically differed by a factor of two in the rest."}, "notes": ["The remaining notes are on the crystal's structure and ground state.", "r²SCAN puts the magnetic metals Cr, Fe and Co too low in energy beside many of their compounds, so one that has been made can seem unstable, most of all where that element is among its competing phases.", "r²SCAN can give a metal moments that are too large, or that the real one lacks, and can choose the wrong order."], "caution": "Some of these results are doubtful; see the notes after them.", "structure": {"cell": {"a": 5.193, "c": 13.714}, "sites": [["La", "6c", 0, 0, 0.3763], ["Ni", "3a", 0, 0, 0], ["Fe", "9d", 0.5, 0, 0.5]], "relaxed_in": "r²SCAN", "starting_structure": "a guess, made by putting other elements into a known structure and scaling its cell"}, "values": {"log_moment_slope_with_log_volume": 0.82, "hydrostatic_bulk_modulus_GPa": 77.6}, "ground_state": {"method": "r²SCAN", "program": "dft", "energy_above_hull_meV_per_atom": 238, "magnetic_order": "antiferromagnetic"}, "notes_on_the_results": {"notes": ["With 2% less and more volume (steps of 0.02 in ln V), and the shape and atoms relaxed, in the same magnetic order, the pressure changes by +1.61 and −1.49 GPa, which is a bulk modulus of 77.6 GPa. Each 1% of volume changes a by 0.33% and c by 0.33%.", "The integral of the spin density's size, which is 1.61 μB per atom, changes by −1.67% when squeezed and by +1.62% when stretched, so d ln m/d ln V is 0.82.", "Its elastic constants didn't settle whether the structure is mechanically stable, and these results are for it with its symmetry kept."]}, "run_times": {"this_property": ["r²SCAN relaxation in a fixed cell, 5 runs (12 atoms, 500 k-points, spin-polarised): from 27 s (1 step) to 48 s (3 steps) on 16 vCPUs (AMD EPYC), summing to 3.1 min."]}}